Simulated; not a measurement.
{"formula": "ScCr(BO3)2", "space_group": "R-3", "property": "dielectric response", "method": {"name": "r²SCAN+U (U = 1 eV on Cr) finite displacements for the vibrations and the Born charges, by forces and Berry phases, and HSE06 perturbation theory for the electronic permittivity, at 0 K, in its magnetic order", "program": "dft", "known_error": "In our tests of this method on magnetic insulators in which HSE06 gave a value, most of them with a U, the electronic permittivity was typically 5% from the measured one (12 crystals, whose mean errors reached 10%), and the static one typically 7% (15, many measured at room temperature, whose mean errors reached 21%)."}, "notes": ["Perturbation theory here doesn't take r²SCAN with spin, so the electronic permittivity is HSE06's, on the same structure.", "The indices and the reflectance, at normal incidence, hold well below the gap and above the vibrations, and the polarisability is by Clausius and Mossotti's relation. A single permittivity is a mean over directions, and the single index and the reflectance follow from the mean electronic permittivity. The principal indices are listed lowest first, and the birefringence is their spread.", "Tensors have x along a and y in the plane of a and b, and a Born tensor is that of the atom at its site's listed position, with a row for each direction of the field.", "The listed frequencies are harmonic, at Γ and transverse, with each degenerate set given once. Stability away from Γ wasn't calculated.", "The remaining notes are on the crystal's structure and ground state.", "In our tests on oxides, the gap in r²SCAN with a U missed measured ones by 0.5 eV on average, and was about as often too wide as too narrow.", "r²SCAN+U can choose the wrong magnetic order, or give one to a crystal that really has none."], "caution": "The crystal's structure or ground state is in some doubt; see the notes after the results.", "values": {"static_permittivity": 10.3, "electronic_permittivity": 3.7, "ionic_permittivity": 6.64, "refractive_index": 1.92, "principal_refractive_indices": [1.861, 1.954, 1.954], "birefringence": 0.093, "reflectance_below_the_gap": 0.1, "electronic_polarisability_Å3_per_formula_unit": 10.6, "static_permittivity_tensor": [[10.6, 0, 0], [0, 10.6, 0], [0, 0, 9.78]], "electronic_permittivity_tensor": [[3.82, 0, 0], [0, 3.82, 0], [0, 0, 3.46]], "born_charges_e": [{"site": "Sc", "mean": 4.14, "tensor": [[4.0, -0.02, 0], [0.02, 4.0, 0], [0, 0, 4.44]]}, {"site": "Cr", "mean": 3.35, "tensor": [[3.35, -0.03, 0], [0.03, 3.35, 0], [0, 0, 3.35]]}, {"site": "B", "mean": 2.36, "tensor": [[3.07, 0.12, 0], [-0.12, 3.07, 0], [0, 0, 0.92]]}, {"site": "O", "mean": -2.03, "tensor": [[-1.97, 0.28, 0.56], [0.34, -2.53, 0.38], [0.54, 0.3, -1.6]]}], "infrared_active_frequencies_cm-1": [217, 274, 295, 377, 410, 417, 653, 708, 941, 1218], "permittivity_that_each_adds": [1.46, 1.16, 0.28, 0.15, 0.52, 1.95, 0.14, 0.28, 0.0, 0.7], "other_optical_frequencies_cm-1": [271, 345, 424, 499, 655, 747, 935, 1247], "highest_polar_longitudinal_frequency_cm-1": 1394}, "structure": {"cell": {"a": 4.669, "c": 14.843}, "sites": [["Sc", "3a", 0, 0, 0], ["Cr", "3b", 0, 0, 0.5], ["B", "6c", 0, 0, 0.2447], ["O", "18f", 0.0118, 0.3005, 0.2465]], "relaxed_in": "r²SCAN+U (U = 1 eV on Cr)", "starting_structure": "a calculated one, made by putting other elements into a structure from the Materials Project or the Crystallography Open Database and relaxing it with the learned potential PET-OMat"}, "ground_state": {"method": "r²SCAN+U", "program": "dft", "energy_above_hull_meV_per_atom": 2, "magnetic_order": "ferromagnetic", "kind_of_order_is_decided_in_this_method": false}, "notes_on_the_results": {"notes": ["Of the 6.64 that the ions add to the mean permittivity, 1.95 comes from the vibration at 417 cm⁻¹ (kinetic energy 49% Cr and 40% O), 1.46 from that at 217 cm⁻¹ (55% O and 39% Sc) and 1.16 from that at 274 cm⁻¹ (59% O and 32% Sc). The polar vibrations' mean frequency, weighted by what each adds and taken over inverse squares, is 316 cm⁻¹.", "The lowest optical vibration's kinetic energy is 55% O and 39% Sc, and the highest one's 75% B and 25% O.", "The structure's symmetry forbids piezoelectricity.", "For comparison, the crystal was relaxed again and calculated wholly in PBEsol, with a U of 2.8 eV on Cr. Its volume there is 0.7% smaller. Its gap on the k-mesh is then 2.60 eV. That gives a mean electronic permittivity of 4.37 and a static one of 11.3, with the lowest vibration at 207 cm⁻¹. That relaxation, and any run in PBEsol with phonons or Berry phases, count in this record's times, but not in its values.", "The remaining notes are on the crystal's structure and ground state.", "The magnetic order is undecided, since the lowest states are too close to rank with confidence.", "The gap depends on the order: in r²SCAN+U and on the same k-points, another state, with opposed spins and no net moment, has a gap that is 0.33 eV wider."]}, "run_times": {"this_property": ["r²SCAN+U finite-difference Γ-point phonons with their ground state (10 atoms, 100 k-points, spin-polarised): 48 s on 16 vCPUs (AMD EPYC).", "r²SCAN+U single point with Berry-phase polarisation, 11 runs (10 atoms, 5×5×5 k-mesh, spin-polarised): 7 to 20 s each on 4 vCPUs (AMD EPYC), summing to 3.1 min.", "HSE06 single point (10 atoms, 25 k-points, spin-polarised): 9 s on 16 vCPUs (AMD EPYC).", "HSE06 DFPT permittivity and Born charges with their ground state (10 atoms, 25 k-points, further k-points of its own for the field's response, spin-polarised): 32 s on 16 vCPUs (AMD EPYC).", "PBEsol+U single point, 2 runs (10 atoms, spin-polarised): 5 s (100 k-points) and 11 s (448 k-points) on 4 vCPUs (AMD EPYC).", "PBEsol+U relaxation (10 atoms, 100 k-points, spin-polarised, 6 steps): 9 s on 4 vCPUs (AMD EPYC).", "PBEsol+U single point with band energies (10 atoms, 448 k-points, bands at 139 k-points, spin-polarised): 12 s on 16 vCPUs (AMD EPYC).", "PBEsol+U single point with band energies, 2 runs (10 atoms, 448 k-points, spin-polarised): 12 s (bands at 19 k-points) and 18 s (bands at 75 k-points) on 4 vCPUs (AMD EPYC).", "PBEsol+U DFPT Γ-point phonons, permittivity and Born charges with their ground state (10 atoms, 196 k-points, further k-points of its own for the field's response, spin-polarised): 22 s on 16 vCPUs (AMD EPYC).", "Together these used 49 vCPU-minutes."]}}